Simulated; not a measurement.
{"formula": "NaCuNpBr6", "space_group": "P-31c", "property": "electric field gradients and quadrupole couplings", "method": {"name": "r²SCAN+U+rVV10 (U = 3 eV on Cu)", "program": "dft", "known_error": "In our tests on 74 crystals, none a known magnet or with a U, 83 quadrupole couplings lay typically 10% from the measured ones, but small ones can be far off, and in four salts with nearly degenerate d orbitals Fe's Mössbauer splittings were mostly 1.6 to 3 times too large."}, "notes": ["The gradients are for atoms at rest. Vzz is the tensor's principal value of largest size. A coupling is the size of eQVzz/h, for the isotope's tabulated quadrupole moment Q (Stone, IAEA, INDC(NDS)-0833, 2021).", "Spin–orbit coupling is left out, which can move the gradients at and beside Np. In our tests it moved some heavy elements' by next to nothing, and Bi's in Bi₂Se₃ by over half.", "The gradients are those of the magnetic state, whose order, uneven filling of the orbitals or slight distortion can give a site a gradient or an asymmetry that the structure's symmetry forbids. Where it makes a site's atoms differ, the largest is given. An NQR line leaves out the hyperfine field of that order, which would split it.", "The remaining notes are on the crystal's structure and ground state.", "A partly filled 5f shell has several states in r²SCAN, and a calculation can end in one that is up to 0.1 eV per atom above the lowest, with another gap and another ranking of the magnetic orders.", "The ground state's moments on neptunium are the spins alone, without the orbital moments that spin–orbit coupling brings. The real moments on neptunium, and their order, may be quite different, or they may vanish.", "r²SCAN puts the filled 5f levels of neptunium too high and the empty ones too low, so the real gap may be much wider than r²SCAN's, as it was by 1.5 to 2 eV in our tests of three dioxides.", "r²SCAN+U+rVV10 can choose the wrong magnetic order, or give one to a crystal that really has none."], "caution": "The crystal's structure or ground state is in some doubt; see the notes after the results.", "values": {"sites": {"Na": {"Vzz_1e21_V_per_m2": -0.094, "asymmetry": 0.0, "isotope": "23Na", "quadrupole_coupling_size_MHz": 0.238, "highest_NQR_line_MHz": 0.119}, "Cu": {"Vzz_1e21_V_per_m2": 0.27, "asymmetry": 0.0, "Vzz_axis": "along c", "isotope": "63Cu", "quadrupole_coupling_size_MHz": 1.41, "highest_NQR_line_MHz": 0.707}, "Np": {"Vzz_1e21_V_per_m2": null}, "Br": {"Vzz_1e21_V_per_m2": -12.1, "asymmetry": 0.38, "isotope": "79Br", "quadrupole_coupling_size_MHz": 90.2, "highest_NQR_line_MHz": 46.1}}}, "structure": {"cell": {"a": 6.817, "c": 13.062}, "sites": [["Na", "2b", 0, 0, 0], ["Cu", "2c", "1/3", "2/3", 0.25], ["Np", "2d", "2/3", "1/3", 0.25], ["Br", "12i", 0.0098, 0.3546, 0.1288]], "relaxed_in": "r²SCAN+U+rVV10 (U = 3 eV on Cu)", "starting_structure": "a calculated one from the Alexandria database"}, "ground_state": {"method": "r²SCAN+U+rVV10", "program": "dft", "energy_above_hull_meV_per_atom": 22, "magnetic_order": "ferromagnetic", "kind_of_order_is_decided_in_this_method": false}, "notes_on_the_results": {"notes": ["In 10²¹ V/m², Vzz comes out as −1.35 (asymmetry 0.00) at Np. That isn't given as a value, since the f shell may be partly filled, and this calculation can't be relied on for which of its orbitals are filled.", "By Löwdin's projections, Cu's d orbitals hold 9.92 electrons, and dxy + dx²−y² − (dxz + dyz)/2 − dz² is +0.01, with z along the axis of Vzz. These counts move charge from anions to cations, so they compare only between sites with like neighbours, and to about 0.03 electron. A positive imbalance makes Vzz more positive, but uneven p orbitals, which aren't counted, often outweigh it.", "The remaining notes are on the crystal's structure and ground state.", "The magnetic order is undecided, since the lowest states are too close to rank with confidence.", "The gap depends on the order: in r²SCAN+U+rVV10 and on the same k-points, another state, with opposed spins and no net moment, has a gap that is 0.07 eV wider."]}, "run_times": {"this_property": ["r²SCAN+U+rVV10 single point with electric field gradients (18 atoms, 256 k-points, spin-polarised): 71 s on 16 vCPUs (Intel Xeon).", "r²SCAN+U+rVV10 single point (18 atoms, 256 k-points, spin-polarised): 55 s on 16 vCPUs (AMD EPYC).", "Together these used 34 vCPU-minutes."]}}